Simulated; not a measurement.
{"formula": "Cu6Zn3Ge", "space_group": "P2_1/m", "property": "electric field gradients and quadrupole couplings", "method": {"name": "r²SCAN", "program": "dft", "known_error": "In our tests on 74 crystals, 83 quadrupole couplings of various elements lay typically 10% from the measured ones, and within 25% four times in five, though small ones can be far off."}, "notes": ["The gradients are for atoms at rest. Vzz is the tensor's principal value of largest size. A coupling is the size of eQVzz/h, for the isotope's tabulated quadrupole moment Q (Stone, IAEA, INDC(NDS)-0833, 2021). A site's number counts its element's sites in the structure's order."], "caution": "Some of these results are doubtful; see the notes after them.", "values": {"sites": {"Cu1": {"Vzz_1e21_V_per_m2": 1.74, "asymmetry": 0.68, "Vzz_axis": "at 59° to its shortest bond (to Cu)", "isotope": "63Cu", "quadrupole_coupling_size_MHz": 9.24, "highest_NQR_line_MHz": 4.96}, "Cu2": {"Vzz_1e21_V_per_m2": 1.51, "asymmetry": 0.69, "Vzz_axis": "at 31° to its shortest bond (to Zn)", "isotope": "63Cu", "quadrupole_coupling_size_MHz": 8.06, "highest_NQR_line_MHz": 4.34}, "Cu3": {"Vzz_1e21_V_per_m2": -1.58, "asymmetry": 0.24, "Vzz_axis": "at 47° to its shortest bond (to Cu)", "isotope": "63Cu", "quadrupole_coupling_size_MHz": 8.42, "highest_NQR_line_MHz": 4.25}, "Cu4": {"Vzz_1e21_V_per_m2": 1.19, "asymmetry": 0.81, "Vzz_axis": "at 49° to its shortest bond (to Ge)", "isotope": "63Cu", "quadrupole_coupling_size_MHz": 6.34, "highest_NQR_line_MHz": 3.5}, "Cu5": {"Vzz_1e21_V_per_m2": 1.59, "asymmetry": 0.83, "Vzz_axis": "at 65° to its shortest bond (to Zn)", "isotope": "63Cu", "quadrupole_coupling_size_MHz": 8.47, "highest_NQR_line_MHz": 4.7}, "Cu6": {"Vzz_1e21_V_per_m2": -1.79, "asymmetry": 0.75, "Vzz_axis": "along b", "isotope": "63Cu", "quadrupole_coupling_size_MHz": 9.53, "highest_NQR_line_MHz": 5.19}, "Zn1": {"Vzz_1e21_V_per_m2": -0.7, "asymmetry": 0.13, "isotope": "67Zn", "quadrupole_coupling_size_MHz": 2.05, "highest_NQR_line_MHz": 0.614}, "Zn2": {"Vzz_1e21_V_per_m2": null}, "Zn3": {"Vzz_1e21_V_per_m2": -1.09, "asymmetry": 0.03, "isotope": "67Zn", "quadrupole_coupling_size_MHz": 3.22, "highest_NQR_line_MHz": 0.965}, "Ge": {"Vzz_1e21_V_per_m2": 2.41, "asymmetry": 0.64, "isotope": "73Ge", "quadrupole_coupling_size_MHz": 11.4, "highest_NQR_line_MHz": 1.84}}}, "structure": {"cell": {"a": 8.085, "b": 3.729, "c": 8.275, "beta": 91.42}, "sites": [["Cu", "2e", 0.0541, 0.25, 0.4011], ["Cu", "2e", 0.2515, 0.25, 1], ["Cu", "2e", 0.3509, 0.25, 0.3045], ["Cu", "2e", 0.4468, 0.25, 0.5961], ["Cu", "2e", 0.6548, 0.25, 0.1996], ["Cu", "2e", 0.8472, 0.25, 0.7983], ["Zn", "2e", 0.1445, 0.25, 0.6995], ["Zn", "2e", 0.7486, 0.25, 0.501], ["Zn", "2e", 0.9555, 0.25, 0.1018], ["Ge", "2e", 0.5528, 0.25, 0.8833]], "relaxed_in": "r²SCAN", "starting_structure": "a calculated one from the Alexandria database"}, "ground_state": {"method": "r²SCAN", "program": "dft", "energy_above_hull_meV_per_atom": 48, "magnetic_order": "none"}, "notes_on_the_results": {"notes": ["In 10²¹ V/m², Vzz comes out as +0.49 (asymmetry 0.52) at Zn2. That isn't given as a value, since it changes much with the k-points.", "At Cu1, a coarser mesh of k-points changes the gradient by 14%.", "At Cu2, a coarser mesh of k-points changes the gradient by 10%.", "At Cu3, a coarser mesh of k-points changes the gradient by 5%.", "At Cu4, a coarser mesh of k-points changes the gradient by 11%.", "At Cu5, a coarser mesh of k-points changes the gradient by 7%.", "At Cu6, a coarser mesh of k-points changes the gradient by 6%.", "By Löwdin's projections, Cu1's d orbitals hold 9.82 electrons, and dxy + dx²−y² − (dxz + dyz)/2 − dz² is 0.00, with z along the axis of Vzz; Cu5's d orbitals hold 9.78 electrons, and dxy + dx²−y² − (dxz + dyz)/2 − dz² is +0.01, with z along the axis of Vzz; Cu6's d orbitals hold 9.80 electrons, and dxy + dx²−y² − (dxz + dyz)/2 − dz² is −0.02, with z along the axis of Vzz. These counts move charge from anions to cations, so they compare only between sites with like neighbours, and to about 0.03 electron. A positive imbalance makes Vzz more positive, but uneven p orbitals, which aren't counted, often outweigh it.", "At Zn1, Zn3 and Ge, a coarser mesh of k-points may change the gradient by up to a quarter, or by 0.04 × 10²¹ V/m² where it is small.", "Where the asymmetry is near 1, Vzz's sign and axis say little."]}, "run_times": {"this_property": ["r²SCAN single point with electric field gradients, 2 runs (20 atoms): 46 s (336 k-points) and 74 s (780 k-points) on 16 vCPUs (Intel Xeon).", "r²SCAN single point (20 atoms, 336 k-points): 84 s on 16 vCPUs (Intel Xeon).", "Together these used 54 vCPU-minutes."]}}